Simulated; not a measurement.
{"formula": "HAs2PO6", "space_group": "P2_1/c", "property": "band gap", "method": {"name": "HSE06, without phonons or spin–orbit coupling, but for the values that name the coupling", "program": "dft", "known_error": "In our tests on crystals other than halides to which it gave 4 to 6 eV, HSE06 missed 14 measured band gaps by 0.4 eV on average, nearly always too narrow, and 28 edges of absorption by as much, either way."}, "notes": ["HSE06's band edges were sought on its k-mesh, at points where the ground state's bands lie at or near their edges, and where its own levels pointed to a narrower gap. So a place that symmetry doesn't fix is usually taken from those bands, and is only rough.", "Coordinates of k are in the reciprocal axes of the conventional cell."], "caution": "The crystal's structure or ground state is in some doubt; see the notes after the results.", "structure": {"cell": {"a": 4.91, "b": 9.443, "c": 12.59, "beta": 113.31}, "sites": [["H", "4e", 0.1471, 0.1139, 0.263], ["As", "4e", 0.0977, 0.0576, 0.8738], ["As", "4e", 0.2323, 0.0441, 0.6486], ["P", "4e", 0.2868, 0.7549, 0.364], ["O", "4e", -0.1432, 0.1277, 0.587], ["O", "4e", -0.1255, 0.2318, 0.2642], ["O", "4e", 0.2139, 0.4711, 0.7347], ["O", "4e", 0.3022, 0.6179, 0.4338], ["O", "4e", 0.3222, 0.0927, 0.7938], ["O", "4e", 0.6159, 0.7997, 0.3965]], "relaxed_in": "r²SCAN+rVV10", "starting_structure": "a calculated one from the Materials Project"}, "values": {"band_gap_eV": 5.44, "gap_type": "indirect", "valence_top_at": "Γ", "conduction_bottom_at": "zone-boundary point k = (0.5, 0.5, −1)", "least_direct_gap_eV": 5.72, "least_direct_gap_at": "near k = (0.17, 0, −0.06)", "band_gap_with_spin_orbit_eV": 5.43}, "ground_state": {"method": "r²SCAN+rVV10", "program": "dft", "energy_above_hull_meV_per_atom": 49, "band_gap_eV": 4.54, "magnetic_order": "none"}, "notes_on_the_results": {"notes": ["The gap with spin–orbit coupling is HSE06's, less the 0.01 eV that the coupling takes from the gap in r²SCAN on this structure.", "The remaining notes are on the crystal's structure and ground state.", "The crystal's relaxation moved far from the starting structure."]}, "run_times": {"this_property": ["HSE06 single point with band energies (40 atoms, 12 k-points, bands at 8 k-points): 42 s on 16 vCPUs (AMD EPYC).", "r²SCAN single point (40 atoms, 16 k-points): 22 s on 4 vCPUs (AMD EPYC).", "r²SCAN single point (40 atoms, 72 k-points): 15 s on 16 vCPUs (AMD EPYC).", "r²SCAN single point with band energies, 2 runs (40 atoms, 16 k-points): 12 s (bands at 30 k-points) and 33 s (bands at 75 k-points) on 16 vCPUs (AMD EPYC).", "r²SCAN+SOC single point with band energies (40 atoms, 16 k-points, with a search for the band edges over many further k-points): 32 s on 16 vCPUs (AMD EPYC).", "Together these used 37 vCPU-minutes.", "Of these, the runs added for a study of the band edges with spin–orbit coupling (methods run: r²SCAN, r²SCAN+SOC) used 26 vCPU-minutes.", "A calculation may also rest on runs that weren't added for it."]}}